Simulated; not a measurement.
{"formula": "Ba2Ni(BO3)2", "space_group": "C2/m", "property": "effective masses", "method": {"name": "r²SCAN+U without spin–orbit coupling or phonons, as the bare bands' conductivity masses, averaged over each edge's carriers at 300 K", "program": "The DFT code and BoltzTraP2 26.3.1"}, "notes": ["A carrier's mass is the harmonic mean over directions.", "The distance to the next band is the least at one k-point, among the states within 0.1 eV of the edge.", "The masses are averaged over magnetic domains.", "The moments are held in their order, which a real crystal may have lost at 300 K. Another order, even of nearly the same energy, can halve or double a heavy mass.", "These masses can depend strongly on the U, and with the same U two codes differed by a quarter in one of our tests. Real carriers in such a crystal may hop as small polarons, which are left out.", "The remaining notes are on the crystal's structure and ground state.", "In our tests on oxides of divalent Mn or Ni, the gap in r²SCAN with a U was mostly too narrow, by up to 1.8 eV.", "r²SCAN+U can choose the wrong magnetic order, or give one to a crystal that really has none."], "caution": "Some of these results are doubtful; see the notes after them.", "values": {"electron_mass_mₑ": 4.4, "electron_masses_by_direction_mₑ": {"at 12° from the normal to the bc plane": 2.8, "at 12° from c": 5.9, "along b": 6.4}, "electron_density_of_states_mass_mₑ": 5.6, "effective_density_of_conduction_states_at_300_K_per_cm3": 3.3e+20, "distance_to_the_next_conduction_band_of_its_spin_eV": 0.2, "hole_mass_mₑ": 2.1, "hole_masses_by_direction_mₑ": {"along b": 1.3, "at 4° from a": 1.8, "at 4° from the normal to the ab plane": 10}, "hole_density_of_states_mass_mₑ": 2.4, "effective_density_of_valence_states_at_300_K_per_cm3": 9.5e+19, "distance_to_the_next_valence_band_of_its_spin_eV": 0.02}, "structure": {"cell": {"a": 9.321, "b": 5.301, "c": 6.242, "beta": 117.97}, "sites": [["Ba", "4i", 0.218, 0, 0.6741], ["Ni", "2a", 0, 0, 0], ["B", "4i", 0.4189, 0, 0.2271], ["O", "4i", 0.2631, 0, 0.2012], ["O", "8j", -0.002, 0.2741, 0.2409]], "relaxed_in": "r²SCAN+U (U = 2.4 eV on Ni)", "starting_structure": "a calculated one from the Open Quantum Materials Database"}, "ground_state": {"method": "r²SCAN+U", "program": "dft", "energy_above_hull_meV_per_atom": 5, "magnetic_order": "antiferromagnetic"}, "notes_on_the_results": {"notes": ["The magnetic cell is twice as large as the crystal's primitive cell. That folds the bands, so the next band can be the same one, brought from another wavevector."], "on_the_method": {"known_error": "We have no test on magnets or on bands as narrow as its electrons', whose masses depend strongly on the functional and the U, and whose real carriers often hop as small polarons."}}, "run_times": {"this_property": ["r²SCAN+U single point with band energies, 5 runs (22 atoms, 144 k-points, spin-polarised): from 37 s (bands at 101 k-points) to 81 s (bands at 320 k-points) on 16 vCPUs (AMD EPYC), summing to 5.2 min.", "BoltzTraP2, band interpolation and Boltzmann transport (22 atoms, 14 bands, 618 irreducible k-points): 12 s on 4 vCPUs (AMD EPYC).", "Together these used 84 vCPU-minutes."]}}